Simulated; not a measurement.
{"formula": "Mn3TiO8", "space_group": "P6_3mc", "property": "infrared spectrum", "method": {"name": "r²SCAN+U (U = 1.7 eV on Mn and 1.4 eV on Ti), from the harmonic vibrations at Γ and the Born charges, with those charges from Berry phases, and with the electronic permittivity in HSE06", "program": "dft", "known_error": "In our tests of r²SCAN on 200 measured infrared and Raman lines of 41 crystals, half of the frequencies were within 1.6% and nine in ten within 7%, soft ones worst, but no intensity was compared with a measurement; none of those tests was on a magnet."}, "notes": ["In our tests HSE06's electronic permittivity was 5% below the measured one in MnO, and 7 to 25% below PBEsol+U's in four oxides.", "By symmetry, the optical modes are 12E2, seen in Raman spectra alone; 8A1 + 11E1, seen in both Raman and infrared spectra; and 3A2 + 9B1 + 3B2, seen in neither.", "Only a few kinds of bond are examined in naming a mode's motion, so it may also stretch others.", "The lines are at their harmonic, transverse frequencies. Stability away from Γ wasn't calculated. Intensities are areas, averaged over directions and for a mole of the formula as it's written. A relative one has the largest as 100, and is null where symmetry forbids the line. Brackets give the direction of the field that is absorbed. Only the main shares of the kinetic energy are given.", "The remaining notes are on the crystal's structure and ground state.", "In our tests on oxides, the gap in r²SCAN with a U missed measured ones by 0.5 eV on average, and was about as often too wide as too narrow.", "r²SCAN+U can choose the wrong magnetic order, or give one to a crystal that really has none."], "caution": "The crystal's structure or ground state is in some doubt; see the notes after the results.", "values": {"infrared_active_lines": 19, "strongest_line_cm-1": 405, "its_intensity_km_per_mol": 4057, "total_intensity_km_per_mol": 15607, "highest_polar_longitudinal_frequency_cm-1": 796, "lines": [{"frequency_cm-1": 100, "symmetry": "E2", "relative_intensity": null, "raman_active": true, "kinetic_energy": "Mn 56%, O 28%, Ti 16%"}, {"frequency_cm-1": 188, "symmetry": "B1", "relative_intensity": null, "raman_active": false, "kinetic_energy": "Mn 63%, O 36%"}, {"frequency_cm-1": 193, "symmetry": "A2", "relative_intensity": null, "raman_active": false, "kinetic_energy": "Mn 78%, O 22%"}, {"frequency_cm-1": 195, "symmetry": "B2", "relative_intensity": null, "raman_active": false, "kinetic_energy": "Mn 81%, O 19%"}, {"frequency_cm-1": 201, "symmetry": "E2", "relative_intensity": null, "raman_active": true, "kinetic_energy": "Ti 52%, Mn 33%"}, {"frequency_cm-1": 226, "symmetry": "E1 (⊥ c)", "relative_intensity": 0, "raman_active": true, "kinetic_energy": "Mn 60%, O 29%"}, {"frequency_cm-1": 240, "symmetry": "E2", "relative_intensity": null, "raman_active": true, "kinetic_energy": "Mn 50%, O 48%"}, {"frequency_cm-1": 276, "symmetry": "E1 (⊥ c)", "relative_intensity": 0, "raman_active": true, "kinetic_energy": "Ti 43%, Mn 41%, O 16%"}, {"frequency_cm-1": 284, "symmetry": "A1 (∥ c)", "relative_intensity": 56, "raman_active": true, "kinetic_energy": "Ti 74%, O 17%", "motion": "stretches Ti–O"}, {"frequency_cm-1": 292, "symmetry": "E2", "relative_intensity": null, "raman_active": true, "kinetic_energy": "O 56%, Mn 38%"}, {"frequency_cm-1": 318, "symmetry": "E1 (⊥ c)", "relative_intensity": 0, "raman_active": true, "kinetic_energy": "O 77%, Mn 15%"}, {"frequency_cm-1": 334, "symmetry": "B1", "relative_intensity": null, "raman_active": false, "kinetic_energy": "Ti 72%, O 25%"}, {"frequency_cm-1": 381, "symmetry": "B1", "relative_intensity": null, "raman_active": false, "kinetic_energy": "O 89%"}, {"frequency_cm-1": 386, "symmetry": "E1 (⊥ c)", "relative_intensity": 20, "raman_active": true, "kinetic_energy": "Mn 61%, O 23%, Ti 16%"}, {"frequency_cm-1": 389, "symmetry": "A1 (∥ c)", "relative_intensity": 1, "raman_active": true, "kinetic_energy": "O 84%, Mn 16%"}, {"frequency_cm-1": 390, "symmetry": "E2", "relative_intensity": null, "raman_active": true, "kinetic_energy": "Mn 46%, O 44%"}, {"frequency_cm-1": 405, "symmetry": "E1 (⊥ c)", "relative_intensity": 100, "raman_active": true, "kinetic_energy": "O 73%, Mn 25%", "motion": "stretches Mn–O"}, {"frequency_cm-1": 419, "symmetry": "A2", "relative_intensity": null, "raman_active": false, "kinetic_energy": "O 82%, Mn 18%", "motion": "stretches Mn–O"}, {"frequency_cm-1": 431, "symmetry": "E2", "relative_intensity": null, "raman_active": true, "kinetic_energy": "O 72%, Mn 24%", "motion": "stretches Ti–O and Mn–O"}, {"frequency_cm-1": 437, "symmetry": "B2", "relative_intensity": null, "raman_active": false, "kinetic_energy": "O 88%", "motion": "stretches Mn–O"}, {"frequency_cm-1": 456, "symmetry": "E2", "relative_intensity": null, "raman_active": true, "kinetic_energy": "O 83%, Mn 16%", "motion": "stretches Mn–O"}, {"frequency_cm-1": 457, "symmetry": "E1 (⊥ c)", "relative_intensity": 79, "raman_active": true, "kinetic_energy": "O 87%", "motion": "stretches Mn–O"}, {"frequency_cm-1": 467, "symmetry": "B2", "relative_intensity": null, "raman_active": false, "kinetic_energy": "O 92%", "motion": "stretches Mn–O"}, {"frequency_cm-1": 472, "symmetry": "A2", "relative_intensity": null, "raman_active": false, "kinetic_energy": "O 97%", "motion": "stretches Mn–O"}, {"frequency_cm-1": 487, "symmetry": "A1 (∥ c)", "relative_intensity": 10, "raman_active": true, "kinetic_energy": "O 82%, Mn 17%"}, {"frequency_cm-1": 495, "symmetry": "A1 (∥ c)", "relative_intensity": 30, "raman_active": true, "kinetic_energy": "O 78%, Mn 20%"}, {"frequency_cm-1": 497, "symmetry": "B1", "relative_intensity": null, "raman_active": false, "kinetic_energy": "O 56%, Mn 36%"}, {"frequency_cm-1": 500, "symmetry": "E1 (⊥ c)", "relative_intensity": 32, "raman_active": true, "kinetic_energy": "O 97%", "motion": "stretches Mn–O"}, {"frequency_cm-1": 501, "symmetry": "E2", "relative_intensity": null, "raman_active": true, "kinetic_energy": "O 94%", "motion": "stretches Mn–O"}, {"frequency_cm-1": 517, "symmetry": "B1", "relative_intensity": null, "raman_active": false, "kinetic_energy": "O 65%, Mn 35%"}, {"frequency_cm-1": 519, "symmetry": "E1 (⊥ c)", "relative_intensity": 2, "raman_active": true, "kinetic_energy": "O 88%", "motion": "stretches Mn–O"}, {"frequency_cm-1": 523, "symmetry": "E2", "relative_intensity": null, "raman_active": true, "kinetic_energy": "O 98%", "motion": "stretches Mn–O"}, {"frequency_cm-1": 534, "symmetry": "E2", "relative_intensity": null, "raman_active": true, "kinetic_energy": "O 98%", "motion": "stretches Mn–O and Ti–O"}, {"frequency_cm-1": 536, "symmetry": "A1 (∥ c)", "relative_intensity": 0, "raman_active": true, "kinetic_energy": "Mn 48%, O 44%"}, {"frequency_cm-1": 538, "symmetry": "E1 (⊥ c)", "relative_intensity": 0, "raman_active": true, "kinetic_energy": "O 95%", "motion": "stretches Mn–O"}, {"frequency_cm-1": 584, "symmetry": "E1 (⊥ c)", "relative_intensity": 27, "raman_active": true, "kinetic_energy": "O 79%, Mn 18%", "motion": "stretches Mn–O"}, {"frequency_cm-1": 589, "symmetry": "E2", "relative_intensity": null, "raman_active": true, "kinetic_energy": "O 66%, Mn 30%", "motion": "stretches Mn–O"}, {"frequency_cm-1": 609, "symmetry": "B1", "relative_intensity": null, "raman_active": false, "kinetic_energy": "O 90%", "motion": "stretches Ti–O"}, {"frequency_cm-1": 625, "symmetry": "A1 (∥ c)", "relative_intensity": 4, "raman_active": true, "kinetic_energy": "O 85%"}, {"frequency_cm-1": 634, "symmetry": "E1 (⊥ c)", "relative_intensity": 9, "raman_active": true, "kinetic_energy": "O 98%", "motion": "stretches Mn–O"}, {"frequency_cm-1": 636, "symmetry": "E2", "relative_intensity": null, "raman_active": true, "kinetic_energy": "O 99%", "motion": "stretches Mn–O"}, {"frequency_cm-1": 641, "symmetry": "B1", "relative_intensity": null, "raman_active": false, "kinetic_energy": "O 77%, Mn 22%", "motion": "stretches Mn–O"}, {"frequency_cm-1": 647, "symmetry": "A1 (∥ c)", "relative_intensity": 0, "raman_active": true, "kinetic_energy": "O 72%, Mn 28%", "motion": "stretches Mn–O"}, {"frequency_cm-1": 662, "symmetry": "B1", "relative_intensity": null, "raman_active": false, "kinetic_energy": "O 74%, Mn 22%", "motion": "stretches Mn–O"}, {"frequency_cm-1": 724, "symmetry": "A1 (∥ c)", "relative_intensity": 10, "raman_active": true, "kinetic_energy": "O 99%", "motion": "stretches Ti–O and Mn–O"}, {"frequency_cm-1": 789, "symmetry": "B1", "relative_intensity": null, "raman_active": false, "kinetic_energy": "O 87%", "motion": "stretches Mn–O and Ti–O"}]}, "structure": {"cell": {"a": 5.686, "c": 8.936}, "sites": [["Mn", "6c", 0.1681, 0.8319, 0], ["Ti", "2b", "1/3", "2/3", 0.2821], ["O", "2a", 0, 0, 0.1032], ["O", "2b", "1/3", "2/3", 0.8908], ["O", "6c", 0.1653, 0.8347, 0.3874], ["O", "6c", 0.4805, 0.5195, 0.1206]], "relaxed_in": "r²SCAN+U (U = 1.7 eV on Mn and 1.4 eV on Ti)", "starting_structure": "a calculated one from the Alexandria database"}, "ground_state": {"method": "r²SCAN+U", "program": "dft", "energy_above_hull_meV_per_atom": 49, "magnetic_order": "ferromagnetic"}, "notes_on_the_results": {"notes": ["The Born charges, as means over directions and each element's atoms, are 4.26 for Mn, 5.78 for Ti and −2.32 for O. A line's dipole needn't follow from the mean Born charges, since their principal values run from 2.14 to 6.64 for Mn, from 4.58 to 8.19 for Ti and from −4.29 to −0.61 for O.", "The remaining notes are on the crystal's structure and ground state.", "Learned potentials relaxed some other structures of this formula and put them higher, and DFT didn't calculate them, so one may still be lower."]}, "run_times": {"this_property": ["r²SCAN+U finite-difference Γ-point phonons with their ground state (24 atoms, 75 k-points, spin-polarised): 5.6 min on 16 vCPUs (Intel Xeon).", "r²SCAN+U single point with Berry-phase polarisation (24 atoms, 100 k-points, spin-polarised): 45 s on 4 vCPUs (Intel Xeon).", "r²SCAN+U single point with Berry-phase polarisation, 18 runs (24 atoms, 100 k-points, spin-polarised): 12 to 61 s each on 16 vCPUs, summing to 10 min.", "HSE06 single point (24 atoms, 18 k-points, spin-polarised): 48 s on 16 vCPUs (Intel Xeon).", "HSE06 DFPT permittivity and Born charges with their ground state (24 atoms, 18 k-points, further k-points of its own for the field's response, spin-polarised): 5.2 min on 32 vCPUs (Intel Xeon).", "Together these used 7.4 vCPU-hours."]}}